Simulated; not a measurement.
{"formula": "ScCo3C", "space_group": "Pm-3m", "property": "magnetic moments under pressure", "method": {"name": "r²SCAN, from cells of slightly less and more volume with the shape and atoms relaxed, at 0 K", "program": "dft", "known_error": "In our tests of r²SCAN on three strongly magnetic metals, the net moment's fall with pressure was within 12% of the measured one in two of them, but three times too small in YFe₂, and in 29 crystals whose d ln m/d ln V was 1 or more, another meta-GGA found no magnetic order in half, and typically differed by a factor of two in the rest."}, "notes": ["The remaining notes are on the crystal's structure and ground state.", "r²SCAN puts the magnetic metals Cr, Fe and Co too low in energy beside many of their compounds, so one that has been made can seem unstable, most of all where that element is among its competing phases.", "r²SCAN can give a metal moments that are too large, or that the real one lacks, and can choose the wrong order."], "structure": {"cell": {"a": 3.833}, "sites": [["Sc", "1a", 0, 0, 0], ["Co", "3c", 0, 0.5, 0.5], ["C", "1b", 0.5, 0.5, 0.5]], "relaxed_in": "r²SCAN", "starting_structure": "a calculated one from the Materials Project"}, "values": {"log_moment_slope_with_log_volume": 1.89, "hydrostatic_bulk_modulus_GPa": 180}, "ground_state": {"method": "r²SCAN", "program": "dft", "energy_above_hull_meV_per_atom": 84, "magnetic_order": "ferromagnetic"}, "notes_on_the_results": {"notes": ["With 2% less and more volume (steps of 0.02 in ln V), and the shape and atoms relaxed, in the same magnetic order, the pressure changes by +3.78 and −3.41 GPa, which is a bulk modulus of 180 GPa.", "The integral of the spin density's size, which is 0.95 μB per atom, changes by −3.72% when squeezed and by +3.83% when stretched, so d ln m/d ln V is 1.89. The net moment changes by −0.109 and +0.113 μB per formula unit."]}, "run_times": {"this_property": ["r²SCAN relaxation in a fixed cell, 3 runs (5 atoms, 1,458 k-points, spin-polarised, 1 step): 9 to 10 s each on 4 vCPUs (AMD EPYC), summing to 29 s."]}}